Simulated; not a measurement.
{"formula": "SrAuBi3", "space_group": "Pmn2_1", "property": "Bader charges", "method": {"name": "r²SCAN+rVV10, with Bader's analysis of the density", "program": "our DFT code", "known_error": "In our tests on over 100 crystals, our DFT code's and VASP's mean charges of an element differed by 0.01 e in the median, and by about 0.3 e at most, in perchlorates, where our DFT code's match a calculation with all the electrons."}, "notes": ["Sites are numbered by element in the order of the structure's list, and are given only where an element's atoms differ by 0.05 e or more.", "A Bader charge is not an oxidation state: in a salt it's usually smaller, and in an alloy it also counts how the atoms share the space.", "Our own script averages the atoms' charges, and gives any maximum of the density on a bond between two like atoms of a non-metal or metalloid to those atoms.", "Electrons between the atoms, as in an electride, count as an atom's unless the density has a maximum there.", "The values leave out spin–orbit coupling."], "values": {"mean_charges_e": {"Sr": 1.42, "Au": -0.82, "Bi": -0.2}, "charges_of_unlike_sites_e": {"Bi1": -0.24, "Bi2": -0.18}, "mean_basin_volumes_Å3": {"Sr": 21.6, "Au": 29.2, "Bi": 35.3}}, "structure": {"cell": {"a": 6.69, "b": 7.032, "c": 6.657}, "sites": [["Sr", "2a", 0, 0.2485, 0], ["Au", "2a", 0, 0.889, 0.3442], ["Bi", "2a", 0, 0.5929, 0.6334], ["Bi", "4b", 0.2475, 0.2062, 0.495]], "relaxed_in": "r²SCAN+rVV10", "starting_structure": "a calculated one from the Alexandria database"}, "ground_state": {"method": "r²SCAN+rVV10", "program": "our DFT code", "energy_above_hull_meV_per_atom": 120, "magnetic_order": "none"}, "run_times": {"this_property": ["Our DFT code, r²SCAN+rVV10 single point with Bader charges (10 atoms, 300 k-points): 25 s on 16 vCPUs (AMD EPYC)."]}}